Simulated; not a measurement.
{"formula": "Ba2LaIrO6", "space_group": "R-3", "property": "magnetocrystalline anisotropy and orbital moments", "method": {"name": "r²SCAN with spin–orbit coupling, by second variation with a local stand-in for r²SCAN's exchange–correlation kernel in the spins' response", "program": "dft", "known_error": "On 20 ferromagnetic metals in our tests, given their measured structures and orders, it had the measured easy direction for 15 and the anisotropy constant within a factor of two for 10, but another order can reverse its sign."}, "notes": ["These values belong to the calculated collinear order, which may well not be the real one, and another order would have others.", "The finest k-mesh has 1,728 points, with 95 empty bands and a smearing of 0.1 eV.", "The remaining notes are on the crystal's structure and ground state.", "Without a U, r²SCAN can turn an insulating oxide or halide with moments into a metal.", "The magnetic orders were compared without spin–orbit coupling, which is strong on Ir, and can change which is lowest.", "r²SCAN can give a metal moments that are too large, or that the real one lacks, and can choose the wrong order."], "caution": "The crystal's structure or ground state is in some doubt; see the notes after the results.", "values": {"anisotropy_constant_MJ_per_m3": null}, "structure": {"cell": {"a": 6.095, "c": 14.675}, "sites": [["Ba", "6c", 0, 0, 0.2519], ["La", "3a", 0, 0, 0], ["Ir", "3b", 0, 0, 0.5], ["O", "18f", 0.0312, 0.4758, 0.2432]], "relaxed_in": "r²SCAN", "starting_structure": "a calculated one from the Materials Project"}, "ground_state": {"method": "r²SCAN", "program": "dft", "energy_above_hull_meV_per_atom": 0, "magnetic_order": "ferromagnetic"}, "notes_on_the_results": {"notes": ["None of the figures below is given as a value, since it is an oxide or a halide that comes out as a metal, which is often false and then spoils the anisotropy.", "Spin–orbit coupling is added to the collinear state by second variation. In r²SCAN the spin moments within atomic spheres are Ir 0.87, O 0.11 μB. The net spin moment gives μ₀M = 0.15 T.", "The spins come out lying in the plane at right angles to c. Along c they cost 34.36 meV per magnetic atom more, so K = −34.99 MJ/m³, to within about 2.21 from the k-points and their smearing.", "Orbital moments within atomic spheres, in second variation, with the spins along c and then along a, and positive where parallel to the atom's spin: Ir 0.215 and 0.277; O 0.013 and 0.018 μB.", "The remaining notes are on the crystal's structure and ground state.", "The Ir ions lie on a symmetry axis and, by a rough count from the net moment, may have their d level partly filled. Uniform strains that split it led to no clearly lower state, but no run started from a Jahn–Teller distortion that alternates from ion to ion. So r²SCAN could have missed a gap that needs such a distortion, or an order of the orbitals or charges.", "Spin–orbit coupling takes the ground state's density of states at the Fermi level from 0.28 to 0.19 per eV per atom.", "By the formula's charges, its Ir has four 5d electrons, and in an octahedron spin–orbit coupling usually leaves such an ion with no moment (J = 0). So the real crystal may well have no moments on Ir, and no order of them. In our tests K₂OsBr₆ and Ba₂YIrO₆ kept their moments even with the coupling, though both are really non-magnetic (Warzanowski et al., doi:10.1103/PhysRevB.108.125120, 2023; and Hammerath et al., arXiv:1707.06027, 2017)."]}, "run_times": {"this_property": ["r²SCAN single point with force-theorem magnetic anisotropy, 2 runs (10 atoms, 6×6×6 k-mesh, spin-polarised): 25 s and 72 s (12×12×12 k-mesh for the non-self-consistent bands) on 16 vCPUs (AMD EPYC).", "pymatgen, Ewald sums of magnetic dipoles: 1 s on 4 vCPUs (AMD EPYC).", "Together these used 26 vCPU-minutes."]}}